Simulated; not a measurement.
{"formula": "OsPS", "space_group": "P2_1/c", "property": "lattice thermal conductivity", "of": {"temperature_K": 300}, "method": {"name": "the phonons' Boltzmann equation with three-phonon, four-phonon and isotope scattering, and wave-like tunnelling between branches, on forces from r²SCAN", "program": "The DFT code, phono3py 4.13 and FourPhonon 1.3, with our own scripts for the force constants", "known_error": "In our test of r²SCAN near 300 K on 44 crystals that are bonded in three dimensions, it lay typically 13% above single crystals' measured values and 50% above polycrystals', and one in ten was off by a factor of 2."}, "notes": ["The conductivity is a mean over directions, for the perfect lattice as it is at 0 K, whether or not that survives to this temperature.", "The force constants were fitted to the forces in 118 randomly displaced supercells, with Born charges found by perturbation theory with r²SCAN.", "The strongest bonds set the cubic forces' share, which says little of a loosely held atom.", "The carriers' medians are weighted by the heat that each mode carries, and that of the free path needn't be the product of the other two. These medians follow whichever modes still carry the heat, so more scattering can raise them.", "Branches are counted from the lowest at each wavevector.", "The phonons' mesh has 729 wavevectors, and a listed mode's share of the heat is that of all its equivalent wavevectors together. The modes nearest Γ also stand for the longer waves that the mesh misses, so their shares, and those of the lowest frequencies, depend on the mesh.", "The grains' walls are taken to scatter every phonon. The values by axis within one grain include tunnelling.", "The crystal is taken as perfectly ordered, and any mixing of its elements on one kind of site, as in a solid solution, would usually lower the conductivity, and greatly if their masses differ widely.", "Wavevectors q are in the reciprocal axes of the conventional cell.", "The values leave out spin–orbit coupling."], "caution": "The crystal's structure or ground state is in some doubt; see the notes after the results.", "values": {"conductivity_W_per_m_K": 42, "conductivity_by_axis_W_per_m_K": {"a": 40, "b": 38, "c": 44}, "principal_conductivities_W_per_m_K": [38, 39, 48], "isotopically_pure_conductivity_W_per_m_K": 43, "conductivity_in_100_nm_grains_W_per_m_K": 17, "conductivity_by_axis_within_one_100_nm_grain_W_per_m_K": {"a": 16, "b": 15, "c": 18}, "frequency_below_which_heat_is_carried_in_100_nm_grains_cm-1": {"50%": 118, "90%": 205}, "percent_of_heat_by_the_lowest_three_branches_in_100_nm_grains": 63, "lattice_thermal_diffusivity_mm2_per_s": 19, "isochoric_heat_capacity_MJ_per_m3_K": 2.25, "heat_carriers": {"median_free_path_nm": 190, "median_speed_km_per_s": 3.6, "median_lifetime_ps": 48, "percent_of_heat_capacity_that_carries_half_the_heat": 1.6}, "frequency_below_which_heat_is_carried_cm-1": {"50%": 88, "90%": 160}, "percent_of_heat_by_frequency_cm-1": {"0 to 40": 12, "40 to 60": 16, "60 to 80": 16, "80 to 100": 18, "100 to 120": 13, "120 to 140": 10, "140 to 160": 6, "160 to 180": 3, "180 to 200": 2, "over 200": 5}, "percent_of_heat_by_branch": {"1": 34, "2": 23, "3": 26, "4": 4, "5": 3, "6": 2, "7 to 36": 10}, "modes_that_carry_the_most_heat": [{"branch": 1, "at": "q = (0, 1/9, 0)", "equivalent_wavevectors": 2, "frequency_cm-1": 22, "speed_km_per_s": 3.4, "lifetime_ps": 600, "percent_of_heat": 1.9}, {"branch": 3, "at": "q = (1/9, 0, −1/9)", "equivalent_wavevectors": 2, "frequency_cm-1": 48, "speed_km_per_s": 6.0, "lifetime_ps": 160, "percent_of_heat": 1.6}, {"branch": 3, "at": "q = (0, 0, 1/9)", "equivalent_wavevectors": 2, "frequency_cm-1": 46, "speed_km_per_s": 6.7, "lifetime_ps": 130, "percent_of_heat": 1.6}, {"branch": 3, "at": "q = (0, 1/9, 1/9)", "equivalent_wavevectors": 4, "frequency_cm-1": 60, "speed_km_per_s": 6.2, "lifetime_ps": 81, "percent_of_heat": 1.5}, {"branch": 1, "at": "q = (1/9, 0, 0)", "equivalent_wavevectors": 2, "frequency_cm-1": 24, "speed_km_per_s": 3.6, "lifetime_ps": 400, "percent_of_heat": 1.4}, {"branch": 3, "at": "q = (1/9, 1/9, 0)", "equivalent_wavevectors": 4, "frequency_cm-1": 60, "speed_km_per_s": 6.2, "lifetime_ps": 77, "percent_of_heat": 1.4}, {"branch": 3, "at": "q = (0, 1/9, 0)", "equivalent_wavevectors": 2, "frequency_cm-1": 46, "speed_km_per_s": 7.0, "lifetime_ps": 94, "percent_of_heat": 1.2}, {"branch": 1, "at": "q = (0, 0, 1/9)", "equivalent_wavevectors": 2, "frequency_cm-1": 24, "speed_km_per_s": 3.8, "lifetime_ps": 310, "percent_of_heat": 1.2}], "heat_capacity_weighted_anharmonic_linewidth_percent_of_frequency": 0.3, "cubic_forces_at_classical_thermal_displacements_percent_of_harmonic": 9, "four_phonon_percent_of_heat_carrying_phonons_scattering": 1, "tunnelling_percent_of_conductivity": 0}, "structure": {"cell": {"a": 5.775, "b": 5.779, "c": 5.84, "beta": 110.77}, "sites": [["Os", "4e", 0.2267, 0.0027, 0.2078], ["P", "4e", 0.3496, 0.1229, 0.626], ["S", "4e", 0.1632, 0.6225, 0.309]], "relaxed_in": "r²SCAN", "starting_structure": "a calculated one from the Materials Project"}, "ground_state": {"method": "r²SCAN", "program": "dft", "energy_above_hull_meV_per_atom": 74, "magnetic_order": "none"}, "notes_on_the_results": {"notes": ["The direction of the lowest principal value lies along b.", "The conductivity would be 1% higher without four-phonon scattering, and 1% lower in the relaxation-time approximation.", "Our own correction for the longest sound waves, which phono3py's mesh samples poorly, gives 10% of the conductivity.", "By the fitted force constants, the lowest optical mode at Γ is 147 cm⁻¹, with 96% of its kinetic energy on Os; and the lowest mode of the waves that double the cell, at q = (1/2, 0, 0), is 91 cm⁻¹, moving the atoms mostly along c, with 79% of its kinetic energy on Os and 13% on S. A mode can be low because its atoms are heavy, so these shares needn't show which atom is held most loosely.", "A separate calculation of its harmonic spectrum, by frozen waves, found no imaginary mode at its own wavevectors.", "The remaining notes are on the crystal's structure and ground state.", "The crystal lies 74 meV per atom above another structure of this formula, one from our own calculations in space group P2_1/c too but with its atoms arranged differently.", "At its size, the gap in r²SCAN is typically 20 to 40% too narrow, by our tests, and can be under half the real one."]}, "run_times": {"this_property": ["Drawing of randomly displaced supercells: 2 s on 4 vCPUs (AMD EPYC).", "r²SCAN single point, 96 runs: from 8 s (60 atoms, 6 k-points) to 23 s (60 atoms, 12 k-points) on 16 vCPUs, summing to 21 min.", "r²SCAN single point, 26 runs: from 16 s (36 atoms, 9 k-points) to 28 s (36 atoms, 12 k-points) on 4 vCPUs (AMD EPYC), summing to 10 min.", "r²SCAN DFPT permittivity and Born charges with their ground state (12 atoms, 150 k-points, further k-points of its own for the field's response): 30 s on 16 vCPUs (AMD EPYC).", "phono3py and FourPhonon, phonon Boltzmann transport with three-phonon scattering and randomly sampled four-phonon processes, after a fit of force constants to given forces (12 atoms, 729 three-phonon q-points): 8.1 min on 16 vCPUs (AMD EPYC).", "Together these used 8.5 vCPU-hours."]}}